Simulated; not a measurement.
{"formula": "KTl2F3", "space_group": "Immm", "property": "electric field gradients and quadrupole couplings", "method": {"name": "r²SCAN", "program": "dft", "known_error": "In our tests on 74 crystals, 83 quadrupole couplings of various elements lay typically 10% from the measured ones, and within 25% four times in five, though small ones can be far off."}, "notes": ["The gradients are for atoms at rest. Vzz is the tensor's principal value of largest size. A coupling is the size of eQVzz/h, for the isotope's tabulated quadrupole moment Q (Stone, IAEA, INDC(NDS)-0833, 2021). A site's number counts its element's sites in the structure's order.", "Spin–orbit coupling is left out, which can move the gradients at and beside Tl. In our tests it moved some heavy elements' by next to nothing, and Bi's in Bi₂Se₃ by over half.", "We haven't compared a gradient at Tl with measurement, so the known error doesn't cover it.", "The remaining notes are on the crystal's structure and ground state.", "Without spin–orbit coupling, the gap in r²SCAN of a halide of Tl or Pb is typically about 10% too narrow.", "With spin–orbit coupling a gap in r²SCAN is usually too narrow, so it needn't be nearer the real one than the gap without."], "caution": "Some of these results are doubtful; see the notes after them.", "structure": {"cell": {"a": 3.854, "b": 5.455, "c": 11.765}, "sites": [["K", "2a", 0, 0, 0], ["Tl", "4i", 0, 0, 0.3324], ["F", "2d", 0.5, 0, 0.5], ["F", "4j", 0.5, 0, 0.1536]], "relaxed_in": "r²SCAN", "starting_structure": "a calculated one from the Alexandria database"}, "values": {"sites": {"K": {"Vzz_1e21_V_per_m2": 0.95, "asymmetry": 0.87, "Vzz_axis": "along b (towards a neighbouring F)", "isotope": "39K", "quadrupole_coupling_size_MHz": 1.38, "highest_NQR_line_MHz": 0.772}, "Tl": {"Vzz_1e21_V_per_m2": -3.39, "asymmetry": 0.56}, "F1": {"Vzz_1e21_V_per_m2": -2.01, "asymmetry": 0.01}, "F2": {"Vzz_1e21_V_per_m2": 1.36, "asymmetry": 0.09}}}, "ground_state": {"method": "r²SCAN", "program": "dft", "energy_above_hull_meV_per_atom": 37, "magnetic_order": "none"}, "notes_on_the_results": {"notes": ["Where the asymmetry is near 1, Vzz's sign and axis say little."]}, "run_times": {"this_property": ["r²SCAN single point with electric field gradients (6 atoms, 320 k-points): 9 s on 4 vCPUs (Intel Xeon)."]}}